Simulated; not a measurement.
{"formula": "TmMn2Ge2", "space_group": "I4/mmm", "property": "relaxed structure and formation energy", "method": {"name": "r²SCAN", "program": "our DFT code", "known_error": "On magnetic metals in our tests, it missed measured formation enthalpies by 0.08 eV per atom and volumes by 2% on average. Its competing phases and elements may have used one too. Put on one zero, their energies agreed within 0.13 meV per atom in nine of ten, but about one magnetic run in fifty ended in another state."}, "notes": ["A learned potential took the relaxation's first steps, and DFT finished it. No distortion of lower symmetry was looked for, except any that an order of spins or orbitals brings, so the crystal may be unstable against one.", "The hull is built from a list of measured and predicted phases of these elements, in the same method. Most of those were relaxed by a learned potential and then loosely by DFT, which in a few left the potential's cell as it was.", "The states at the Fermi level are averaged over about 0.1 eV.", "Our list of phases has no other structure of this formula, so none was compared.", "Tm is calculated as trivalent, with its 4f electrons held in the core, so their moment and levels are left out. Its PAW file is pslibrary's, regenerated with an added f projector that was set by agreement with VASP.", "Holding 4f in the core leaves false steps in formation energy from one lanthanide to the next. The energy above the hull mostly cancels these steps. A frozen 4f shell overstates the lanthanides' contraction. In our r²SCAN tests against measured cells, insulators' volumes were typically 2% too large with Pr or Nd and 1 to 2% too small with Dy to Tm, against 0.5% too large with Y, La or Lu.", "r²SCAN can give a metal moments that are too large, or that the real one lacks, and can choose the wrong order.", "r²SCAN's large moments on Mn made several metals' volumes over 5% too large in our tests."], "caution": "Some of these results are doubtful; see the notes after them.", "structure": {"cell": {"a": 4.033, "c": 10.839}, "sites": [["Tm", "2a", 0, 0, 0], ["Mn", "4d", 0, 0.5, 0.25], ["Ge", "4e", 0, 0, 0.3854]], "relaxed_in": "r²SCAN", "before_relaxation": {"source": "a calculated one from the Materials Project", "space_group": "I4/mmm", "cell": {"a": 4.041, "c": 10.92}, "sites": [["Tm", "2a", 0, 0, 0], ["Mn", "4d", 0, 0.5, 0.25], ["Ge", "4e", 0, 0, 0.3878]]}}, "values": {"formation_energy_eV_per_atom": -0.551, "energy_above_hull_meV_per_atom": 0, "band_gap_eV": 0.0, "states_at_fermi_level_per_eV_per_atom": 0.52, "unenhanced_sommerfeld_coefficient_mJ_per_K2_per_mol_of_atoms": 1.22, "density_g_per_cm3": 7.99, "volume_Å3_per_atom": 17.63, "magnetic_order_without_4f_moments": "antiferromagnetic", "kind_of_order_is_decided_in_this_method": true, "net_moment_without_4f_moments_μB_per_formula_unit": 0.0, "dimensions_of_bonding": 3, "is_polar": false, "nearest_neighbours_Å": {"Ge–Ge": 2.48, "Mn–Ge": 2.49, "Tm–Ge": 3.11}, "neighbours": {"Tm": "8 Ge at 3.11 Å and 8 Mn at 3.38 Å", "Mn": "4 Ge at 2.49 Å, 4 Mn at 2.85 Å and 4 Tm at 3.38 Å", "Ge": "1 Ge at 2.48 Å, 4 Mn at 2.49 Å and 4 Tm at 3.11 Å"}, "lowest_mixture_of_other_formulas": [{"formula": "Tm3Mn4Ge4", "space_group": "Immm", "share_of_atoms": 0.508, "formation_energy_eV_per_atom": -0.657, "structure_is_by_analogy": true}, {"formula": "Mn5Ge3", "space_group": "P6_3/mcm", "share_of_atoms": 0.246, "formation_energy_eV_per_atom": -0.193, "structure_is_from": "the Materials Project"}, {"formula": "TmMnGe2", "space_group": "Cmmm", "share_of_atoms": 0.246, "formation_energy_eV_per_atom": -0.589, "structure_is_by_analogy": true}], "energy_above_that_mixture_meV_per_atom": -25}, "notes_on_the_results": {"notes": ["The formation energy is relative to hcp Tm (taken without spin, though weak 5d moments would lower it by about 25 meV per atom), antiferromagnetic δ-Mn (lower in r²SCAN than its usual form) and diamond Ge.", "The relaxed crystal is itself among the listed phases, one from the Materials Project, and the Materials Project or the COD lists a sample in its space group.", "In its magnetic order, a distortion shifts atoms by up to 0.03 Å, which is averaged out in the structure that is given."]}, "run_times": {"relaxation_and_ground_state": ["The learned potential PET-OMat, first guess at the structure, which DFT may not use (5 atoms): 9 s on 4 vCPUs (AMD EPYC).", "Our DFT code, r²SCAN single point, 23 runs: from 7 s (5 atoms, 512 k-points, light settings) to 60 s (5 atoms, 1,600 k-points, spin-polarised) on 4 vCPUs, summing to 6.8 min.", "Our DFT code, r²SCAN single point, 10 runs (spin-polarised): from 12 s (10 atoms, 288 k-points, light settings) to 47 s (20 atoms, 400 k-points) on 16 vCPUs (AMD EPYC), summing to 3.3 min.", "Our DFT code, r²SCAN relaxation, 2 runs (5 atoms, 512 k-points, spin-polarised, 6 steps): 32 to 45 s each on 4 vCPUs (Intel Xeon).", "Our DFT code, r²SCAN relaxation, 5 runs (spin-polarised): from 10 s (5 atoms, 1,125 k-points, 4 steps) to 33 s (20 atoms, 128 k-points, 6 steps) on 16 vCPUs (AMD EPYC), summing to 1.8 min.", "Our DFT code, r²SCAN single point with band energies (20 atoms, 400 k-points, bands at 77 k-points, spin-polarised): 59 s on 16 vCPUs (AMD EPYC).", "Together these used 2.2 vCPU-hours."]}}